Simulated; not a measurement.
{"formula": "Sc2Zn5Ga", "space_group": "Cmcm", "property": "electric field gradients and quadrupole couplings", "method": {"name": "r²SCAN", "program": "dft", "known_error": "In our tests on 74 crystals, 83 quadrupole couplings of various elements lay typically 10% from the measured ones, and within 25% four times in five, though small ones can be far off."}, "notes": ["The gradients are for atoms at rest. Vzz is the tensor's principal value of largest size. A coupling is the size of eQVzz/h, for the isotope's tabulated quadrupole moment Q (Stone, IAEA, INDC(NDS)-0833, 2021). A site's number counts its element's sites in the structure's order."], "caution": "Some of these results are doubtful; see the notes after them.", "values": {"sites": {"Sc1": {"Vzz_1e21_V_per_m2": -2.81, "asymmetry": 0.76, "isotope": "45Sc", "quadrupole_coupling_size_MHz": 15.0, "highest_NQR_line_MHz": 3.01}, "Sc2": {"Vzz_1e21_V_per_m2": -0.89, "asymmetry": 0.41, "isotope": "45Sc", "quadrupole_coupling_size_MHz": 4.75, "highest_NQR_line_MHz": 1.0}, "Zn1": {"Vzz_1e21_V_per_m2": 4.08, "asymmetry": 0.31, "isotope": "67Zn", "quadrupole_coupling_size_MHz": 12.0, "highest_NQR_line_MHz": 3.55}, "Zn2": {"Vzz_1e21_V_per_m2": 3.39, "asymmetry": 0.54, "isotope": "67Zn", "quadrupole_coupling_size_MHz": 10.0, "highest_NQR_line_MHz": 2.86}, "Zn3": {"Vzz_1e21_V_per_m2": 3.38, "asymmetry": 0.24, "isotope": "67Zn", "quadrupole_coupling_size_MHz": 9.97, "highest_NQR_line_MHz": 2.96}, "Ga": {"Vzz_1e21_V_per_m2": 0.76, "asymmetry": 0.23, "Vzz_axis": "along a", "isotope": "69Ga", "quadrupole_coupling_size_MHz": 3.15, "highest_NQR_line_MHz": 1.59}}}, "structure": {"cell": {"a": 4.068, "b": 15.21, "c": 8.685}, "sites": [["Sc", "4a", 0, 0, 0], ["Sc", "4c", 0, 0.1903, 0.25], ["Zn", "4c", 0, 0.3881, 0.25], ["Zn", "8f", 0, 0.194, 0.6046], ["Zn", "8f", 0, 0.357, 0.5265], ["Ga", "4c", 0, 0.5466, 0.25]], "relaxed_in": "r²SCAN", "starting_structure": "a calculated one from the Alexandria database"}, "ground_state": {"method": "r²SCAN", "program": "dft", "energy_above_hull_meV_per_atom": 52, "magnetic_order": "none"}, "notes_on_the_results": {"notes": ["At Ga, a coarser mesh of k-points changes the gradient by 12%.", "By Löwdin's projections, Ga's p orbital along the axis of Vzz holds 1.08 electrons, and the two across it 1.12 each on average. These counts move charge from anions to cations, so they compare only between sites with like neighbours, and to about 0.03 electron. In our tests an imbalance of under 0.2 electron followed the gradient poorly.", "At Sc1, Sc2, Zn1, Zn2 and Zn3, a coarser mesh of k-points may change the gradient by up to a quarter, or by 0.04 × 10²¹ V/m² where it is small."]}, "run_times": {"this_property": ["r²SCAN single point with electric field gradients, 2 runs (16 atoms): 21 s (400 k-points) and 24 s (864 k-points) on 16 vCPUs.", "r²SCAN single point (16 atoms, 400 k-points): 19 s on 16 vCPUs (AMD EPYC).", "Together these used 17 vCPU-minutes."]}}